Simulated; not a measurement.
{"material": "amorphous Zr₇₄Al₁₈Si₈ oxide", "family": "amorphous high-κ oxides", "design": {"base": "Zr", "second": "Al", "second_percent": 18, "third": "Si", "third_percent": 8, "fourth": null, "fourth_percent": 0, "nitrogen": 0}, "nominal_atomic_percent": {"Al": 6.19, "O": 65.64, "Si": 2.75, "Zr": 25.43}, "method": "One cell of this glass, which learned potentials quenched from the melt and DFT then relaxed. One cell's values scatter about the glass's. Springs kept the hot anions from pairing. So fast a quench leaves more disorder than a real glass has, and the composition may really crystallise or unmix. VASP then calculated the cells in r²SCAN+rVV10 at one k-point, without spin. A cell counts as relaxed if no force is over 0.15 eV/Å. A learned potential proposes how the ions follow a strain or a field, and directions in which it slides are pinned. That can leave one cell's modulus a fifth too high. The moduli are Voigt's averages, an upper bound. Neighbours are counted within 1.32 times the cation's usual distance to its three nearest anions, and their means are over the cations. The mean bond length averages each kind of bond's median. The formation energy is from the elements' crystals and molecules, whose runs had their own cutoff and k-meshes, with no correction. The electrons' responses are plain r²SCAN's. The spectrum is of independent electrons on a finer mesh, with the empty bands raised by HSE06's shift. Tauc's line is fitted where α is 30,000 to 200,000 per cm, and no gap is given where it ends well below the cells' lowest transitions. The index is at 633 nm, from ε∞ in a finite field, with that spectrum's dispersion.", "check_against_measurements": {"summary": "Against measurements on dense films and bulk glasses of oxides and oxynitrides, this method's mean error, and its root-mean-square error in a change, were: density 1% low and 5% (45 cases); Young's modulus 18% low and 21% (29 cases); index 1% high and 3% (34 cases); dielectric constant κ 3% low and 37% (76 cases); Tauc gap 13% low and 23% (31 cases, and 1 with no value). Over amorphous materials of all sorts, they were 1% high and 2% for 50 bond lengths, and 1% high and 13% for 53 coordination numbers. No formation energy or thermal conductivity was compared.", "properties": {"density": {"bar": "met", "least_change_taken_as_resolved": "12%"}, "Young's modulus": {"bar": "missed, with an error in a change of 21% (23% among films), against a bar of 11% and 64% for predicting no change", "least_change_taken_as_resolved": "26%"}, "refractive index": {"bar": "missed, with an error in a change of 4.1% among films, against a bar of 3.5% and 19% for predicting no change", "least_change_taken_as_resolved": "7%"}, "dielectric constant κ": {"bar": "missed, with an error in a change of 37% (45% among films), against a bar of 15% and 90% for predicting no change", "least_change_taken_as_resolved": "57%"}, "Tauc gap": {"bar": "missed, with an error in a change of 23%, against a bar of 9% and 39% for predicting no change", "least_change_taken_as_resolved": "26%"}, "mean bond length": {"bar": "missed, with an error in a change of 2.7% among films, against a bar of 2% and 22% for predicting no change", "least_change_taken_as_resolved": "4%"}, "mean coordination number": {"bar": "missed, with an error in a change of 13% (15% among films), against a bar of 10% and 69% for predicting no change", "least_change_taken_as_resolved": "17%"}}}, "known_limit": "In the comparison with measurements, five of nine films with much La or Zr had a calculated κ of 1.6 to 1.8 times the measured one, though two of LaLuO₃ had a third too little. So a rise in κ that comes from adding either may not be real.", "atoms_in_the_cell": {"Al": 6, "O": 65, "Si": 3, "Zr": 25}, "density_g_per_cm3": 4.976, "youngs_modulus_gpa": 144.036, "mean_coordination": 6.059, "mean_bond_length_angstrom": 2.069, "formation_energy_ev_per_atom": -3.527, "static_dielectric_constant": 18.735, "refractive_index": 2.079, "tauc_gap_ev": 5.083, "bulk_modulus_gpa": 113.562, "shear_modulus_gpa": 55.888, "electronic_dielectric_constant": 4.187, "hse06_gap_between_levels_at_gamma_ev": 5.021, "failures": [], "structure_from_the_learned_potential": {"cubic_cell_side_angstrom": 10.614, "positions_angstrom": {"Al": [[7.329, 1.901, 0.85], [10.038, 5.427, 7.736], [2.697, 5.74, 10.192], [7.01, 9.558, 7.833], [8.73, 7.499, 1.458], [7.679, 4.964, 6.198]], "O": [[4.592, 8.28, 2.392], [0.775, 7.914, 3.124], [7.866, 9.856, 6.292], [8.622, 4.951, 4.579], [6.858, 9.691, 3.793], [1.433, 5.564, 2.836], [0.513, 0.027, 2.666], [10.015, 3.584, 3.084], [6.931, 2.598, 9.77], [3.754, 6.136, 0.965], [3.534, 4.41, 6.095], [0.423, 8.988, 9.768], [0.873, 6.316, 10.541], [0.371, 9.646, 6.454], [9.826, 3.087, 9.303], [10.105, 0.533, 8.823], [5.181, 0.976, 5.071], [7.538, 0.267, 8.967], [6.159, 5.964, 10.076], [4.94, 8.603, 10.431], [2.009, 1.906, 8.977], [9.221, 5.538, 9.378], [5.312, 10.285, 7.954], [9.287, 5.911, 1.948], [3.77, 7.359, 6.869], [3.335, 0.894, 2.276], [4.106, 2.902, 4.101], [9.038, 3.93, 6.879], [2.641, 1.813, 6.431], [6.176, 7.961, 7.976], [0.672, 4.694, 5.122], [1.311, 2.256, 4.176], [4.751, 2.665, 8.074], [0.269, 7.118, 7.996], [8.779, 7.882, 4.478], [2.607, 7.422, 9.345], [4.064, 5.373, 3.49], [6.616, 2.678, 2.396], [6.143, 4.47, 5.312], [5.996, 0.577, 0.733], [8.644, 6.396, 6.905], [7.098, 2.054, 6.56], [9.869, 8.826, 1.346], [2.619, 9.616, 7.664], [8.68, 3.275, 1.062], [7.802, 7.876, 0.028], [6.21, 7.267, 4.907], [6.687, 5.011, 7.762], [4.577, 3.093, 0.249], [3.777, 5.034, 8.89], [2.795, 3.494, 2.074], [10.311, 1.702, 6.629], [0.937, 4.56, 7.729], [2.208, 8.961, 1.455], [6.292, 5.235, 1.984], [0.618, 2.323, 0.888], [0.397, 7.223, 5.54], [7.271, 7.607, 2.458], [2.642, 9.808, 4.776], [3.652, 0.448, 10.242], [2.996, 7.179, 4.579], [8.706, 0.705, 0.953], [8.605, 8.628, 8.358], [1.911, 4.098, 10.235], [8.762, 1.647, 4.122]], "Si": [[0.96, 7.531, 9.41], [0.699, 9.162, 2.099], [7.223, 8.141, 4.007]], "Zr": [[5.453, 1.073, 9.384], [4.815, 3.786, 2.259], [4.604, 6.14, 5.393], [2.325, 4.121, 4.015], [2.58, 2.225, 0.439], [2.997, 1.039, 4.345], [5.602, 4.221, 9.281], [7.611, 6.742, 8.835], [4.195, 8.55, 8.468], [7.203, 0.631, 4.981], [1.279, 0.604, 7.584], [10.011, 1.654, 2.283], [9.507, 8.338, 6.443], [2.774, 7.15, 2.581], [10.407, 6.169, 3.933], [10.404, 4.277, 0.077], [10.04, 3.092, 5.158], [2.553, 3.606, 7.92], [2.078, 8.378, 6.004], [8.796, 2.005, 8.084], [5.709, 7.132, 1.08], [5.127, 2.808, 6.01], [7.996, 4.303, 2.677], [9.201, 9.848, 10.04], [4.3, 10.051, 1.294]]}}, "structure_relaxed_by_dft": {"cubic_cell_side_angstrom": 10.598, "positions_angstrom": {"Al": [[7.325, 1.873, 0.872], [10.02, 5.438, 7.746], [2.677, 5.741, 10.179], [7.011, 9.571, 7.811], [8.717, 7.46, 1.428], [7.658, 4.951, 6.187]], "O": [[4.59, 8.257, 2.401], [0.788, 7.898, 3.133], [7.858, 9.856, 6.264], [8.621, 4.947, 4.593], [6.871, 9.671, 3.77], [1.428, 5.555, 2.786], [0.501, 0.012, 2.683], [10.049, 3.659, 3.069], [6.94, 2.603, 9.769], [3.743, 6.126, 0.964], [3.547, 4.388, 6.1], [0.461, 9.036, 9.742], [0.875, 6.354, 10.545], [0.38, 9.638, 6.422], [9.777, 3.128, 9.34], [10.075, 0.56, 8.824], [5.167, 0.955, 5.048], [7.518, 0.269, 8.98], [6.145, 5.965, 10.046], [4.933, 8.578, 10.419], [2.011, 1.922, 8.959], [9.213, 5.572, 9.391], [5.314, 10.291, 7.924], [9.267, 5.872, 1.914], [3.79, 7.353, 6.845], [3.326, 0.904, 2.253], [4.074, 2.874, 4.097], [9.013, 3.929, 6.894], [2.641, 1.779, 6.396], [6.179, 7.978, 7.954], [0.701, 4.699, 5.117], [1.262, 2.236, 4.154], [4.742, 2.664, 8.067], [0.264, 7.138, 7.989], [8.778, 7.86, 4.46], [2.613, 7.408, 9.312], [4.067, 5.347, 3.475], [6.587, 2.633, 2.42], [6.148, 4.421, 5.271], [5.987, 0.576, 0.741], [8.627, 6.388, 6.896], [7.069, 2.022, 6.571], [9.868, 8.776, 1.327], [2.622, 9.608, 7.64], [8.663, 3.217, 1.123], [7.785, 7.883, 0.018], [6.211, 7.24, 4.896], [6.648, 5.021, 7.725], [4.574, 3.075, 0.235], [3.758, 5.026, 8.885], [2.787, 3.482, 2.054], [10.306, 1.722, 6.643], [0.928, 4.572, 7.697], [2.21, 8.945, 1.446], [6.289, 5.182, 1.958], [0.62, 2.316, 0.896], [0.39, 7.199, 5.531], [7.268, 7.563, 2.444], [2.678, 9.735, 4.706], [3.651, 0.433, 10.209], [2.947, 7.082, 4.591], [8.708, 0.686, 0.98], [8.598, 8.641, 8.336], [1.874, 4.113, 10.232], [8.729, 1.748, 4.111]], "Si": [[0.97, 7.56, 9.397], [0.701, 9.137, 2.098], [7.221, 8.113, 3.988]], "Zr": [[5.445, 1.079, 9.369], [4.804, 3.743, 2.266], [4.598, 6.11, 5.388], [2.305, 4.116, 3.97], [2.571, 2.216, 0.424], [2.965, 1.017, 4.335], [5.59, 4.22, 9.275], [7.594, 6.751, 8.809], [4.199, 8.551, 8.444], [7.181, 0.643, 4.947], [1.256, 0.594, 7.597], [10.025, 1.679, 2.31], [9.49, 8.336, 6.421], [2.774, 7.141, 2.579], [10.39, 6.142, 3.909], [10.378, 4.315, 0.14], [10.047, 3.105, 5.175], [2.547, 3.618, 7.891], [2.076, 8.353, 5.983], [8.77, 2.033, 8.111], [5.695, 7.096, 1.087], [5.105, 2.777, 6.002], [7.968, 4.257, 2.719], [9.184, 9.838, 10.045], [4.288, 10.025, 1.288]]}}, "run_times": ["melt and quench on the learned potential PET-MAD-S 1.6 (with VASP's single points, to correct its pressure), 6 runs (99 atoms): 6,350 to 8,749 s each on 4 vCPUs (AMD EPYC).", "r²SCAN+rVV10 relaxation in VASP, 6 runs (99 atoms): 338 to 630 s each on 16 vCPUs (AMD EPYC, Intel Xeon).", "r²SCAN response to a field in VASP, 4 runs (99 atoms): 856 to 2,038 s each on 16 vCPUs (AMD EPYC, Intel Xeon).", "r²SCAN+rVV10 force constants in VASP, 4 runs (99 atoms): 394 to 932 s each on 16 vCPUs (AMD EPYC, Intel Xeon).", "r²SCAN+rVV10 elastic constants in VASP, 5 runs (99 atoms): 707 to 1,037 s each on 16 vCPUs (AMD EPYC, Intel Xeon).", "HSE06 levels in VASP, 4 runs (99 atoms): 214 to 314 s each on 16 vCPUs (AMD EPYC, Intel Xeon).", "r²SCAN optical spectrum in VASP, 4 runs (99 atoms): 709 to 867 s each on 16 vCPUs (AMD EPYC).", "r²SCAN+rVV10 elastic constants in VASP, with no result: 972 s on 16 vCPUs (AMD EPYC)."]}